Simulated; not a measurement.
{"material": "amorphous B₀.₆Mg₀.₄O₁.₃ on 4H-SiC", "family": "amorphous insulators on GaN and silicon carbide", "design": {"channel": "4H-SiC", "host": "B", "guest": "Mg", "share": 0.4, "nitrogen": 0}, "what": "one periodic stack of amorphous B₀.₆Mg₀.₄O₁.₃ and 4H-SiC(0001), with two interfaces", "formula": "Mg21B32C120H24O81Si120", "method": "Quenched from the melt with the learned potential PET-MAD, and partly relaxed in r²SCAN with the channel's inner planes held. The barriers use this stack's line-up, HSE06 edges for the channel, and dielectric-dependent PBE0 edges for the vibrating glass. The channel is two mirrored halves, whose backs are capped with hydrogen and face each other across a gap.", "check_against_measurements": {"summary": "Barriers for holes were compared with 18 photoemission values from three groups, mostly of simple oxides on GaN. A change of insulator within one group's values was 0.63 eV off, against 1.03 eV for predicting no change, but among the metal oxides alone it was hardly better than predicting no change. Barriers for electrons failed the same check (1.6 eV off, no better than no change), and oxynitrides, the interface's own dipole and the other properties are unchecked.", "properties": {"barrier for holes": {"bar": "missed, with an error in a change of 0.63 eV, where 0.5 was allowed and predicting no change gives 1.03", "least_change_taken_as_resolved": "0.65 eV"}}, "failed": {"barrier for electrons": "an error in a change of 1.63 eV, against a bar of 0.50 and 1.60 for predicting no change"}}, "known_limit": "Against 12 measured cases on GaN and SiC, ten of this method's conduction edges were within about 0.8 eV, as often high as low. MgO's was about 3 eV too low, and that of an oxide of Al and Ti 1.5 eV too high. So a change in the barrier for electrons between insulators was no better than predicting none.", "caveats": ["By our own rule, a cell is partly crystallised if its cations' strongest Bragg peak is over half a perfect crystal's. Glassy ones have 0.15 to 0.4 of it, and some lie between.", "The hybrid's gaps of these glasses can miss those of real films by about 2 eV either way. Silica's is 9.9 eV against a measured 8.9 (Afanas'ev and Stesmans, 2000), and MgO's barriers on GaN are 2.3 eV for holes and 0.1 for electrons, against a measured 1.2 and 2.8 (Supardan and colleagues, 2019)."], "quench_ps": 13.8, "partly_crystallised": false, "strongest_bragg_peak_of_the_cations": 0.177, "barriers_ev": {"electrons": 2.477, "holes": 2.757}, "r2scan_gap_at_one_k_point_ev": 2.753, "largest_force_left_ev_angstrom": 0.099, "structure_from_learned_potential": {"lattice_angstrom": [[9.228, 5.328, 0.0], [-9.228, 5.328, 0.0], [0.0, 0.0, 45.768]], "sites_fractional": [["Si", 0.9897, 0.4956, 0.5989], ["Si", 0.1616, 0.8319, 0.5974], ["Si", 0.9963, 0.9973, 0.597], ["Si", 0.1648, 0.3351, 0.5966], ["Si", 0.325, 0.6653, 0.6002], ["Si", 0.327, 0.1733, 0.5992], ["Si", 0.4993, 0.5093, 0.6006], ["Si", 0.6645, 0.8396, 0.5988], ["Si", 0.4943, 0.0047, 0.6001], ["Si", 0.6668, 0.339, 0.5993], ["Si", 0.8323, 0.6762, 0.5981], ["Si", 0.8281, 0.1611, 0.5982], ["C", 0.1591, 0.6635, 0.5852], ["C", 0.3291, 0.0045, 0.5861], ["C", 0.1615, 0.1666, 0.5842], ["C", 0.3315, 0.5026, 0.5847], ["C", 0.495, 0.8365, 0.5866], ["C", 0.4984, 0.3377, 0.5868], ["C", 0.6646, 0.6727, 0.5853], ["C", 0.831, 0.9994, 0.5839], ["C", 0.6639, 0.1691, 0.5858], ["C", 0.8297, 0.5056, 0.5852], ["C", 0.9989, 0.8345, 0.5834], ["C", 0.9951, 0.3315, 0.5854], ["Si", 0.165, 0.6655, 0.5439], ["Si", 0.333, 0.0012, 0.5441], ["Si", 0.1659, 0.1664, 0.5432], ["Si", 0.3336, 0.5009, 0.5439], ["Si", 0.4991, 0.8339, 0.5445], ["Si", 0.4999, 0.3343, 0.5445], ["Si", 0.666, 0.6677, 0.5439], ["Si", 0.8328, 0.9996, 0.5432], ["Si", 0.6659, 0.1668, 0.5441], ["Si", 0.8328, 0.5014, 0.5438], ["Si", 0.9997, 0.8331, 0.5429], ["Si", 0.9991, 0.333, 0.5437], ["C", 0.1667, 0.5, 0.5301], ["C", 0.3333, 0.8333, 0.5301], ["C", 0.1667, 1.0, 0.5301], ["C", 0.3333, 0.3333, 0.5301], ["C", 0.5, 0.6667, 0.5301], ["C", 0.5, 0.1667, 0.5301], ["C", 0.6667, 0.5, 0.5301], ["C", 0.8333, 0.8333, 0.5301], ["C", 0.6667, 1.0, 0.5301], ["C", 0.8333, 0.3333, 0.5301], ["C", 0.0, 0.6667, 0.5301], ["C", 0.0, 0.1667, 0.5301], ["Si", 0.1667, 0.5, 0.4887], ["Si", 0.3333, 0.8333, 0.4887], ["Si", 0.1667, 1.0, 0.4887], ["Si", 0.3333, 0.3333, 0.4887], ["Si", 0.5, 0.6667, 0.4887], ["Si", 0.5, 0.1667, 0.4887], ["Si", 0.6667, 0.5, 0.4887], ["Si", 0.8333, 0.8333, 0.4887], ["Si", 0.6667, 1.0, 0.4887], ["Si", 0.8333, 0.3333, 0.4887], ["Si", 0.0, 0.6667, 0.4887], ["Si", 0.0, 0.1667, 0.4887], ["C", 0.1667, 0.6667, 0.475], ["C", 0.3333, 0.0, 0.475], ["C", 0.1667, 0.1667, 0.475], ["C", 0.3333, 0.5, 0.475], ["C", 0.5, 0.8333, 0.475], ["C", 0.5, 0.3333, 0.475], ["C", 0.6667, 0.6667, 0.475], ["C", 0.8333, 0.0, 0.475], ["C", 0.6667, 0.1667, 0.475], ["C", 0.8333, 0.5, 0.475], ["C", 0.0, 0.8333, 0.475], ["C", 0.0, 0.3333, 0.475], ["Si", 0.1667, 0.6667, 0.4337], ["Si", 0.3333, 0.0, 0.4337], ["Si", 0.1667, 0.1667, 0.4337], ["Si", 0.3333, 0.5, 0.4337], ["Si", 0.5, 0.8333, 0.4337], ["Si", 0.5, 0.3333, 0.4337], ["Si", 0.6667, 0.6667, 0.4337], ["Si", 0.8333, 0.0, 0.4337], ["Si", 0.6667, 0.1667, 0.4337], ["Si", 0.8333, 0.5, 0.4337], ["Si", 0.0, 0.8333, 0.4337], ["Si", 0.0, 0.3333, 0.4337], ["C", 1.0, 0.5, 0.4201], ["C", 0.1667, 0.8333, 0.4201], ["C", 0.0, 0.0, 0.4201], ["C", 0.1667, 0.3333, 0.4201], ["C", 0.3333, 0.6667, 0.4201], ["C", 0.3333, 0.1667, 0.4201], ["C", 0.5, 0.5, 0.4201], ["C", 0.6667, 0.8333, 0.4201], ["C", 0.5, 1.0, 0.4201], ["C", 0.6667, 0.3333, 0.4201], ["C", 0.8333, 0.6667, 0.4201], ["C", 0.8333, 0.1667, 0.4201], ["Si", 1.0, 0.5, 0.3787], ["Si", 0.1667, 0.8333, 0.3787], ["Si", 0.0, 0.0, 0.3787], ["Si", 0.1667, 0.3333, 0.3787], ["Si", 0.3333, 0.6667, 0.3787], ["Si", 0.3333, 0.1667, 0.3787], ["Si", 0.5, 0.5, 0.3787], ["Si", 0.6667, 0.8333, 0.3787], ["Si", 0.5, 1.0, 0.3787], ["Si", 0.6667, 0.3333, 0.3787], ["Si", 0.8333, 0.6667, 0.3787], ["Si", 0.8333, 0.1667, 0.3787], ["C", 0.1667, 0.6667, 0.3649], ["C", 0.3333, 0.0, 0.3649], ["C", 0.1667, 0.1667, 0.3649], ["C", 0.3333, 0.5, 0.3649], ["C", 0.5, 0.8333, 0.3649], ["C", 0.5, 0.3333, 0.3649], ["C", 0.6667, 0.6667, 0.3649], ["C", 0.8333, 0.0, 0.3649], ["C", 0.6667, 0.1667, 0.3649], ["C", 0.8333, 0.5, 0.3649], ["C", 0.0, 0.8333, 0.3649], ["C", 0.0, 0.3333, 0.3649], ["H", 0.1667, 0.6667, 0.3415], ["H", 0.3333, 0.0, 0.3415], ["H", 0.1667, 0.1667, 0.3415], ["H", 0.3333, 0.5, 0.3415], ["H", 0.5, 0.8333, 0.3415], ["H", 0.5, 0.3333, 0.3415], ["H", 0.6667, 0.6667, 0.3415], ["H", 0.8333, 0.0, 0.3415], ["H", 0.6667, 0.1667, 0.3415], ["H", 0.8333, 0.5, 0.3415], ["H", 0.0, 0.8333, 0.3415], ["H", 0.0, 0.3333, 0.3415], ["Si", 0.0048, 0.5088, 0.9997], ["Si", 0.1663, 0.8324, 0.9997], ["Si", 0.0014, 0.0053, 0.9972], ["Si", 0.1701, 0.3358, 0.001], ["Si", 0.3392, 0.6733, 0.001], ["Si", 0.3338, 0.1747, 0.9997], ["Si", 0.4956, 0.498, 0.0003], ["Si", 0.661, 0.8318, 0.0009], ["Si", 0.5061, 0.0067, 0.0007], ["Si", 0.6688, 0.3401, 0.0011], ["Si", 0.835, 0.6735, 0.9975], ["Si", 0.8284, 0.1664, 0.9999], ["C", 0.1709, 0.67, 0.0143], ["C", 0.3343, 0.0036, 0.0114], ["C", 0.1651, 0.1675, 0.0143], ["C", 0.3341, 0.504, 0.0145], ["C", 0.501, 0.8391, 0.0152], ["C", 0.5012, 0.3363, 0.0146], ["C", 0.6652, 0.666, 0.0129], ["C", 0.8319, 0.0003, 0.0124], ["C", 0.6683, 0.1727, 0.0148], ["C", 0.8369, 0.507, 0.013], ["C", 0.0012, 0.8378, 0.0123], ["C", 0.9993, 0.3355, 0.0116], ["Si", 0.1673, 0.6671, 0.0553], ["Si", 0.3332, 0.0007, 0.0543], ["Si", 0.166, 0.1661, 0.055], ["Si", 0.3337, 0.5007, 0.0554], ["Si", 0.5002, 0.8344, 0.0557], ["Si", 0.5001, 0.3339, 0.0554], ["Si", 0.6666, 0.6661, 0.0546], ["Si", 0.8334, 0.0, 0.0544], ["Si", 0.667, 0.1677, 0.0555], ["Si", 0.8341, 0.5019, 0.0546], ["Si", 0.9999, 0.8342, 0.0541], ["Si", 0.9997, 0.3336, 0.0544], ["C", 0.1667, 0.5, 0.0686], ["C", 0.3333, 0.8333, 0.0686], ["C", 0.1667, 1.0, 0.0686], ["C", 0.3333, 0.3333, 0.0686], ["C", 0.5, 0.6667, 0.0686], ["C", 0.5, 0.1667, 0.0686], ["C", 0.6667, 0.5, 0.0686], ["C", 0.8333, 0.8333, 0.0686], ["C", 0.6667, 1.0, 0.0686], ["C", 0.8333, 0.3333, 0.0686], ["C", 0.0, 0.6667, 0.0686], ["C", 0.0, 0.1667, 0.0686], ["Si", 0.1667, 0.5, 0.11], ["Si", 0.3333, 0.8333, 0.11], ["Si", 0.1667, 1.0, 0.11], ["Si", 0.3333, 0.3333, 0.11], ["Si", 0.5, 0.6667, 0.11], ["Si", 0.5, 0.1667, 0.11], ["Si", 0.6667, 0.5, 0.11], ["Si", 0.8333, 0.8333, 0.11], ["Si", 0.6667, 1.0, 0.11], ["Si", 0.8333, 0.3333, 0.11], ["Si", 0.0, 0.6667, 0.11], ["Si", 0.0, 0.1667, 0.11], ["C", 0.1667, 0.6667, 0.1238], ["C", 0.3333, 0.0, 0.1238], ["C", 0.1667, 0.1667, 0.1238], ["C", 0.3333, 0.5, 0.1238], ["C", 0.5, 0.8333, 0.1238], ["C", 0.5, 0.3333, 0.1238], ["C", 0.6667, 0.6667, 0.1238], ["C", 0.8333, 0.0, 0.1238], ["C", 0.6667, 0.1667, 0.1238], ["C", 0.8333, 0.5, 0.1238], ["C", 0.0, 0.8333, 0.1238], ["C", 0.0, 0.3333, 0.1238], ["Si", 0.1667, 0.6667, 0.1651], ["Si", 0.3333, 0.0, 0.1651], ["Si", 0.1667, 0.1667, 0.1651], ["Si", 0.3333, 0.5, 0.1651], ["Si", 0.5, 0.8333, 0.1651], ["Si", 0.5, 0.3333, 0.1651], ["Si", 0.6667, 0.6667, 0.1651], ["Si", 0.8333, 0.0, 0.1651], ["Si", 0.6667, 0.1667, 0.1651], ["Si", 0.8333, 0.5, 0.1651], ["Si", 0.0, 0.8333, 0.1651], ["Si", 0.0, 0.3333, 0.1651], ["C", 1.0, 0.5, 0.1787], ["C", 0.1667, 0.8333, 0.1787], ["C", 0.0, 0.0, 0.1787], ["C", 0.1667, 0.3333, 0.1787], ["C", 0.3333, 0.6667, 0.1787], ["C", 0.3333, 0.1667, 0.1787], ["C", 0.5, 0.5, 0.1787], ["C", 0.6667, 0.8333, 0.1787], ["C", 0.5, 1.0, 0.1787], ["C", 0.6667, 0.3333, 0.1787], ["C", 0.8333, 0.6667, 0.1787], ["C", 0.8333, 0.1667, 0.1787], ["Si", 1.0, 0.5, 0.2201], ["Si", 0.1667, 0.8333, 0.2201], ["Si", 0.0, 0.0, 0.2201], ["Si", 0.1667, 0.3333, 0.2201], ["Si", 0.3333, 0.6667, 0.2201], ["Si", 0.3333, 0.1667, 0.2201], ["Si", 0.5, 0.5, 0.2201], ["Si", 0.6667, 0.8333, 0.2201], ["Si", 0.5, 1.0, 0.2201], ["Si", 0.6667, 0.3333, 0.2201], ["Si", 0.8333, 0.6667, 0.2201], ["Si", 0.8333, 0.1667, 0.2201], ["C", 0.1667, 0.6667, 0.2338], ["C", 0.3333, 0.0, 0.2338], ["C", 0.1667, 0.1667, 0.2338], ["C", 0.3333, 0.5, 0.2338], ["C", 0.5, 0.8333, 0.2338], ["C", 0.5, 0.3333, 0.2338], ["C", 0.6667, 0.6667, 0.2338], ["C", 0.8333, 0.0, 0.2338], ["C", 0.6667, 0.1667, 0.2338], ["C", 0.8333, 0.5, 0.2338], ["C", 0.0, 0.8333, 0.2338], ["C", 0.0, 0.3333, 0.2338], ["H", 0.1667, 0.6667, 0.2572], ["H", 0.3333, 0.0, 0.2572], ["H", 0.1667, 0.1667, 0.2572], ["H", 0.3333, 0.5, 0.2572], ["H", 0.5, 0.8333, 0.2572], ["H", 0.5, 0.3333, 0.2572], ["H", 0.6667, 0.6667, 0.2572], ["H", 0.8333, 0.0, 0.2572], ["H", 0.6667, 0.1667, 0.2572], ["H", 0.8333, 0.5, 0.2572], ["H", 0.0, 0.8333, 0.2572], ["H", 0.0, 0.3333, 0.2572], ["O", 0.7125, 0.7439, 0.914], ["B", 0.8233, 0.3831, 0.6491], ["O", 0.1101, 0.6747, 0.9202], ["O", 0.4757, 0.8634, 0.726], ["O", 0.4634, 0.1203, 0.6818], ["O", 0.1566, 0.8042, 0.964], ["Mg", 0.6405, 0.2799, 0.8243], ["B", 0.3287, 0.3335, 0.9532], ["B", 0.4907, 0.2274, 0.7524], ["O", 0.4551, 0.6867, 0.6871], ["B", 0.0756, 0.5884, 0.6961], ["B", 0.9655, 0.1309, 0.886], ["Mg", 0.9136, 0.8678, 0.9287], ["O", 0.692, 0.352, 0.6353], ["O", 0.8585, 0.2968, 0.7375], ["B", 0.7423, 0.477, 0.7869], ["B", 0.4963, 0.7573, 0.9507], ["Mg", 0.2624, 0.2841, 0.78], ["O", 0.7561, 0.5807, 0.7684], ["Mg", 0.6142, 0.6805, 0.6641], ["B", 0.1607, 0.458, 0.8216], ["B", 0.7363, 0.0034, 0.6505], ["B", 0.986, 0.209, 0.8323], ["O", 0.7194, 0.0073, 0.6787], ["O", 0.3097, 0.883, 0.6729], ["Mg", 0.6213, 0.309, 0.6903], ["B", 0.3705, 0.7268, 0.8722], ["O", 0.5036, 0.53, 0.6353], ["O", 0.2555, 0.8247, 0.7958], ["O", 0.9382, 0.7788, 0.7244], ["O", 0.6277, 0.8112, 0.9655], ["O", 0.9929, 0.0391, 0.9014], ["O", 0.6723, 0.3517, 0.9655], ["O", 0.9735, 0.2481, 0.899], ["Mg", 0.6525, 0.5739, 0.9389], ["O", 0.019, 0.1795, 0.7049], ["O", 0.1821, 0.8471, 0.7315], ["B", 0.3566, 0.3105, 0.6977], ["O", 0.3107, 0.1979, 0.6351], ["B", 0.4021, 0.2054, 0.8516], ["O", 0.8004, 0.1585, 0.9638], ["O", 0.4163, 0.152, 0.8253], ["O", 0.0153, 0.7885, 0.8923], ["O", 0.937, 0.1077, 0.855], ["B", 0.6345, 0.8066, 0.9056], ["B", 0.3648, 0.6045, 0.7549], ["O", 0.66, 0.1963, 0.9276], ["Mg", 0.0791, 0.2009, 0.9325], ["B", 0.0449, 0.7455, 0.7267], ["O", 0.4971, 0.3875, 0.7028], ["Mg", 0.4316, 0.3074, 0.898], ["O", 0.9336, 0.5359, 0.8831], ["B", 0.4709, 0.7809, 0.7061], ["O", 0.7078, 0.2161, 0.8559], ["O", 0.0253, 0.5399, 0.964], ["Mg", 0.5904, 0.0144, 0.8637], ["O", 0.3045, 0.6583, 0.6346], ["O", 0.9885, 0.975, 0.6327], ["O", 0.3648, 0.6929, 0.9651], ["O", 0.5972, 0.6972, 0.8216], ["O", 0.0124, 0.6001, 0.722], ["Mg", 0.3407, 0.8661, 0.7561], ["B", 0.426, 0.0127, 0.6625], ["O", 0.489, 0.0196, 0.6359], ["O", 0.4604, 0.3239, 0.7642], ["O", 0.5037, 0.7689, 0.9212], ["O", 0.8509, 0.7625, 0.8519], ["O", 0.7563, 0.3532, 0.7797], ["B", 0.0095, 0.6519, 0.8983], ["O", 0.1514, 0.8285, 0.6328], ["O", 0.3705, 0.6125, 0.8662], ["O", 0.1662, 0.5893, 0.8178], ["B", 0.7553, 0.3122, 0.7505], ["Mg", 0.2713, 0.5247, 0.6654], ["O", 0.1363, 0.0751, 0.7913], ["Mg", 0.8496, 0.1939, 0.6983], ["O", 0.113, 0.8862, 0.8468], ["B", 0.2627, 0.2846, 0.6467], ["O", 0.2595, 0.4231, 0.8116], ["B", 0.9977, 0.0385, 0.7992], ["O", 0.1953, 0.3368, 0.9658], ["B", 0.6677, 0.1235, 0.952], ["B", 0.6476, 0.3146, 0.9362], ["O", 0.0381, 0.3552, 0.838], ["B", 0.5422, 0.789, 0.8167], ["Mg", 0.4355, 0.5132, 0.8374], ["O", 0.1779, 0.3308, 0.6328], ["O", 0.1284, 0.498, 0.6956], ["Mg", 0.3033, 0.0322, 0.7129], ["O", 0.9531, 0.4563, 0.634], ["O", 0.6788, 0.8637, 0.6356], ["O", 0.5384, 0.0247, 0.9649], ["O", 0.7106, 0.6666, 0.7002], ["O", 0.1663, 0.3127, 0.7457], ["O", 0.2499, 0.6135, 0.7543], ["O", 0.2966, 0.3462, 0.674], ["B", 0.9224, 0.8456, 0.6478], ["O", 0.9269, 0.8525, 0.6771], ["O", 0.3697, 0.8465, 0.874], ["Mg", 0.2351, 0.9231, 0.8814], ["O", 0.6103, 0.9242, 0.8274], ["Mg", 0.8888, 0.3437, 0.8748], ["O", 0.301, 0.32, 0.9235], ["O", 0.3679, 0.1249, 0.8772], ["O", 0.4763, 0.5955, 0.752], ["O", 0.6689, 0.8995, 0.883], ["Mg", 0.2277, 0.9795, 0.8113], ["B", 0.9842, 0.8108, 0.8611], ["O", 0.8118, 0.3432, 0.6773], ["O", 0.3383, 0.2093, 0.965], ["Mg", 0.0732, 0.4332, 0.738], ["Mg", 0.7778, 0.6958, 0.8092], ["O", 0.0803, 0.6741, 0.6732], ["O", 0.252, 0.1931, 0.7137], ["O", 0.8114, 0.1301, 0.6336], ["O", 0.4102, 0.082, 0.7514], ["O", 0.0, 0.016, 0.9617], ["O", 0.8318, 0.6837, 0.9619], ["O", 0.4365, 0.3482, 0.8555], ["O", 0.6165, 0.3948, 0.9183], ["O", 0.4108, 0.7293, 0.8019], ["Mg", 0.603, 0.5247, 0.7379], ["B", 0.0975, 0.6717, 0.9498], ["Mg", 0.7738, 0.8956, 0.8452], ["B", 0.8532, 0.7605, 0.7006], ["O", 0.8406, 0.7105, 0.6341], ["B", 0.2755, 0.7165, 0.8056], ["B", 0.1312, 0.2235, 0.7219], ["O", 0.8825, 0.909, 0.8037], ["O", 0.718, 0.4849, 0.8157], ["B", 0.1857, 0.7875, 0.6584], ["O", 0.6306, 0.2876, 0.7353], ["O", 0.4703, 0.4762, 0.9641], ["O", 0.9851, 0.1652, 0.8049]]}, "structure_after_r2scan": {"lattice_angstrom": [[9.228, 5.328, 0.0], [-9.228, 5.328, 0.0], [0.0, 0.0, 45.768]], "sites_fractional": [["Si", 0.9919, 0.4925, 0.5986], ["Si", 0.1621, 0.8275, 0.5978], ["Si", 0.9971, 0.994, 0.5971], ["Si", 0.1665, 0.3311, 0.5973], ["Si", 0.3249, 0.6623, 0.6001], ["Si", 0.3279, 0.1676, 0.5989], ["Si", 0.4984, 0.5049, 0.6003], ["Si", 0.665, 0.8356, 0.5984], ["Si", 0.4957, 0.0001, 0.5996], ["Si", 0.6683, 0.3348, 0.5997], ["Si", 0.8325, 0.6718, 0.5979], ["Si", 0.8288, 0.1572, 0.5983], ["C", 0.16, 0.6609, 0.5849], ["C", 0.3295, 0.9999, 0.5861], ["C", 0.1623, 0.1632, 0.5843], ["C", 0.3312, 0.4994, 0.5849], ["C", 0.4957, 0.8326, 0.5863], ["C", 0.4994, 0.3342, 0.5871], ["C", 0.6646, 0.6683, 0.5853], ["C", 0.832, 0.9963, 0.5838], ["C", 0.6648, 0.1659, 0.5857], ["C", 0.8304, 0.5022, 0.5853], ["C", 0.9997, 0.8312, 0.5836], ["C", 0.9969, 0.3279, 0.5856], ["Si", 0.1651, 0.6651, 0.5439], ["Si", 0.3328, 0.0003, 0.5441], ["Si", 0.1658, 0.1658, 0.5434], ["Si", 0.3333, 0.5004, 0.5439], ["Si", 0.4991, 0.833, 0.5444], ["Si", 0.5002, 0.3337, 0.5446], ["Si", 0.666, 0.6669, 0.5439], ["Si", 0.8331, 0.9992, 0.5432], ["Si", 0.6661, 0.1664, 0.5441], ["Si", 0.8329, 0.5009, 0.5439], ["Si", 0.9999, 0.8326, 0.5431], ["Si", 0.9997, 0.3322, 0.5439], ["C", 0.1667, 0.5, 0.5301], ["C", 0.3333, 0.8333, 0.5301], ["C", 0.1667, 1.0, 0.5301], ["C", 0.3333, 0.3333, 0.5301], ["C", 0.5, 0.6667, 0.5301], ["C", 0.5, 0.1667, 0.5301], ["C", 0.6667, 0.5, 0.5301], ["C", 0.8333, 0.8333, 0.5301], ["C", 0.6667, 1.0, 0.5301], ["C", 0.8333, 0.3333, 0.5301], ["C", 0.0, 0.6667, 0.5301], ["C", 0.0, 0.1667, 0.5301], ["Si", 0.1667, 0.5, 0.4887], ["Si", 0.3333, 0.8333, 0.4887], ["Si", 0.1667, 1.0, 0.4887], ["Si", 0.3333, 0.3333, 0.4887], ["Si", 0.5, 0.6667, 0.4887], ["Si", 0.5, 0.1667, 0.4887], ["Si", 0.6667, 0.5, 0.4887], ["Si", 0.8333, 0.8333, 0.4887], ["Si", 0.6667, 1.0, 0.4887], ["Si", 0.8333, 0.3333, 0.4887], ["Si", 0.0, 0.6667, 0.4887], ["Si", 0.0, 0.1667, 0.4887], ["C", 0.1667, 0.6667, 0.475], ["C", 0.3333, 0.0, 0.475], ["C", 0.1667, 0.1667, 0.475], ["C", 0.3333, 0.5, 0.475], ["C", 0.5, 0.8333, 0.475], ["C", 0.5, 0.3333, 0.475], ["C", 0.6667, 0.6667, 0.475], ["C", 0.8333, 0.0, 0.475], ["C", 0.6667, 0.1667, 0.475], ["C", 0.8333, 0.5, 0.475], ["C", 0.0, 0.8333, 0.475], ["C", 0.0, 0.3333, 0.475], ["Si", 0.1667, 0.6667, 0.4337], ["Si", 0.3333, 0.0, 0.4337], ["Si", 0.1667, 0.1667, 0.4337], ["Si", 0.3333, 0.5, 0.4337], ["Si", 0.5, 0.8333, 0.4337], ["Si", 0.5, 0.3333, 0.4337], ["Si", 0.6667, 0.6667, 0.4337], ["Si", 0.8333, 0.0, 0.4337], ["Si", 0.6667, 0.1667, 0.4337], ["Si", 0.8333, 0.5, 0.4337], ["Si", 0.0, 0.8333, 0.4337], ["Si", 0.0, 0.3333, 0.4337], ["C", 1.0, 0.5, 0.4201], ["C", 0.1667, 0.8333, 0.4201], ["C", 0.0, 0.0, 0.4201], ["C", 0.1667, 0.3333, 0.4201], ["C", 0.3333, 0.6667, 0.4201], ["C", 0.3333, 0.1667, 0.4201], ["C", 0.5, 0.5, 0.4201], ["C", 0.6667, 0.8333, 0.4201], ["C", 0.5, 1.0, 0.4201], ["C", 0.6667, 0.3333, 0.4201], ["C", 0.8333, 0.6667, 0.4201], ["C", 0.8333, 0.1667, 0.4201], ["Si", 1.0, 0.5, 0.3787], ["Si", 0.1667, 0.8333, 0.3787], ["Si", 0.0, 0.0, 0.3787], ["Si", 0.1667, 0.3333, 0.3787], ["Si", 0.3333, 0.6667, 0.3787], ["Si", 0.3333, 0.1667, 0.3787], ["Si", 0.5, 0.5, 0.3787], ["Si", 0.6667, 0.8333, 0.3787], ["Si", 0.5, 1.0, 0.3787], ["Si", 0.6667, 0.3333, 0.3787], ["Si", 0.8333, 0.6667, 0.3787], ["Si", 0.8333, 0.1667, 0.3787], ["C", 0.1667, 0.6667, 0.3649], ["C", 0.3333, 0.0, 0.3649], ["C", 0.1667, 0.1667, 0.3649], ["C", 0.3333, 0.5, 0.3649], ["C", 0.5, 0.8333, 0.3649], ["C", 0.5, 0.3333, 0.3649], ["C", 0.6667, 0.6667, 0.3649], ["C", 0.8333, 0.0, 0.3649], ["C", 0.6667, 0.1667, 0.3649], ["C", 0.8333, 0.5, 0.3649], ["C", 0.0, 0.8333, 0.3649], ["C", 0.0, 0.3333, 0.3649], ["H", 0.1667, 0.6667, 0.3415], ["H", 0.3333, 0.0, 0.3415], ["H", 0.1667, 0.1667, 0.3415], ["H", 0.3333, 0.5, 0.3415], ["H", 0.5, 0.8333, 0.3415], ["H", 0.5, 0.3333, 0.3415], ["H", 0.6667, 0.6667, 0.3415], ["H", 0.8333, 0.0, 0.3415], ["H", 0.6667, 0.1667, 0.3415], ["H", 0.8333, 0.5, 0.3415], ["H", 0.0, 0.8333, 0.3415], ["H", 0.0, 0.3333, 0.3415], ["Si", 0.0058, 0.5053, 1.0], ["Si", 0.1669, 0.829, 0.9995], ["Si", 0.0032, 0.003, 0.9982], ["Si", 0.1722, 0.3335, 0.0004], ["Si", 0.342, 0.6713, 0.0005], ["Si", 0.3355, 0.1716, 0.0], ["Si", 0.4977, 0.4957, 0.0005], ["Si", 0.6638, 0.8305, 0.0011], ["Si", 0.5069, 0.0036, 0.0008], ["Si", 0.6704, 0.3372, 0.001], ["Si", 0.837, 0.6705, 0.9983], ["Si", 0.8303, 0.1637, 0.0002], ["C", 0.173, 0.6677, 0.0142], ["C", 0.335, 0.0005, 0.0113], ["C", 0.1673, 0.1662, 0.0144], ["C", 0.3354, 0.502, 0.0141], ["C", 0.5027, 0.837, 0.0151], ["C", 0.5031, 0.334, 0.0147], ["C", 0.6668, 0.6644, 0.013], ["C", 0.8337, 0.9985, 0.0129], ["C", 0.6693, 0.1704, 0.0148], ["C", 0.8379, 0.5039, 0.0132], ["C", 0.0032, 0.8355, 0.0127], ["C", 0.0013, 0.3331, 0.0116], ["Si", 0.168, 0.6668, 0.0551], ["Si", 0.3332, 1.0, 0.0542], ["Si", 0.1664, 0.166, 0.055], ["Si", 0.3337, 0.5004, 0.0551], ["Si", 0.5002, 0.834, 0.0556], ["Si", 0.5005, 0.3336, 0.0553], ["Si", 0.6666, 0.6657, 0.0547], ["Si", 0.8334, 0.9995, 0.0546], ["Si", 0.667, 0.1673, 0.0554], ["Si", 0.8342, 0.5011, 0.0547], ["Si", 0.0005, 0.8338, 0.0543], ["Si", 0.0001, 0.3331, 0.0543], ["C", 0.1667, 0.5, 0.0686], ["C", 0.3333, 0.8333, 0.0686], ["C", 0.1667, 1.0, 0.0686], ["C", 0.3333, 0.3333, 0.0686], ["C", 0.5, 0.6667, 0.0686], ["C", 0.5, 0.1667, 0.0686], ["C", 0.6667, 0.5, 0.0686], ["C", 0.8333, 0.8333, 0.0686], ["C", 0.6667, 1.0, 0.0686], ["C", 0.8333, 0.3333, 0.0686], ["C", 0.0, 0.6667, 0.0686], ["C", 0.0, 0.1667, 0.0686], ["Si", 0.1667, 0.5, 0.11], ["Si", 0.3333, 0.8333, 0.11], ["Si", 0.1667, 1.0, 0.11], ["Si", 0.3333, 0.3333, 0.11], ["Si", 0.5, 0.6667, 0.11], ["Si", 0.5, 0.1667, 0.11], ["Si", 0.6667, 0.5, 0.11], ["Si", 0.8333, 0.8333, 0.11], ["Si", 0.6667, 1.0, 0.11], ["Si", 0.8333, 0.3333, 0.11], ["Si", 0.0, 0.6667, 0.11], ["Si", 0.0, 0.1667, 0.11], ["C", 0.1667, 0.6667, 0.1238], ["C", 0.3333, 0.0, 0.1238], ["C", 0.1667, 0.1667, 0.1238], ["C", 0.3333, 0.5, 0.1238], ["C", 0.5, 0.8333, 0.1238], ["C", 0.5, 0.3333, 0.1238], ["C", 0.6667, 0.6667, 0.1238], ["C", 0.8333, 0.0, 0.1238], ["C", 0.6667, 0.1667, 0.1238], ["C", 0.8333, 0.5, 0.1238], ["C", 0.0, 0.8333, 0.1238], ["C", 0.0, 0.3333, 0.1238], ["Si", 0.1667, 0.6667, 0.1651], ["Si", 0.3333, 0.0, 0.1651], ["Si", 0.1667, 0.1667, 0.1651], ["Si", 0.3333, 0.5, 0.1651], ["Si", 0.5, 0.8333, 0.1651], ["Si", 0.5, 0.3333, 0.1651], ["Si", 0.6667, 0.6667, 0.1651], ["Si", 0.8333, 0.0, 0.1651], ["Si", 0.6667, 0.1667, 0.1651], ["Si", 0.8333, 0.5, 0.1651], ["Si", 0.0, 0.8333, 0.1651], ["Si", 0.0, 0.3333, 0.1651], ["C", 1.0, 0.5, 0.1787], ["C", 0.1667, 0.8333, 0.1787], ["C", 0.0, 0.0, 0.1787], ["C", 0.1667, 0.3333, 0.1787], ["C", 0.3333, 0.6667, 0.1787], ["C", 0.3333, 0.1667, 0.1787], ["C", 0.5, 0.5, 0.1787], ["C", 0.6667, 0.8333, 0.1787], ["C", 0.5, 1.0, 0.1787], ["C", 0.6667, 0.3333, 0.1787], ["C", 0.8333, 0.6667, 0.1787], ["C", 0.8333, 0.1667, 0.1787], ["Si", 1.0, 0.5, 0.2201], ["Si", 0.1667, 0.8333, 0.2201], ["Si", 0.0, 0.0, 0.2201], ["Si", 0.1667, 0.3333, 0.2201], ["Si", 0.3333, 0.6667, 0.2201], ["Si", 0.3333, 0.1667, 0.2201], ["Si", 0.5, 0.5, 0.2201], ["Si", 0.6667, 0.8333, 0.2201], ["Si", 0.5, 1.0, 0.2201], ["Si", 0.6667, 0.3333, 0.2201], ["Si", 0.8333, 0.6667, 0.2201], ["Si", 0.8333, 0.1667, 0.2201], ["C", 0.1667, 0.6667, 0.2338], ["C", 0.3333, 0.0, 0.2338], ["C", 0.1667, 0.1667, 0.2338], ["C", 0.3333, 0.5, 0.2338], ["C", 0.5, 0.8333, 0.2338], ["C", 0.5, 0.3333, 0.2338], ["C", 0.6667, 0.6667, 0.2338], ["C", 0.8333, 0.0, 0.2338], ["C", 0.6667, 0.1667, 0.2338], ["C", 0.8333, 0.5, 0.2338], ["C", 0.0, 0.8333, 0.2338], ["C", 0.0, 0.3333, 0.2338], ["H", 0.1667, 0.6667, 0.2572], ["H", 0.3333, 0.0, 0.2572], ["H", 0.1667, 0.1667, 0.2572], ["H", 0.3333, 0.5, 0.2572], ["H", 0.5, 0.8333, 0.2572], ["H", 0.5, 0.3333, 0.2572], ["H", 0.6667, 0.6667, 0.2572], ["H", 0.8333, 0.0, 0.2572], ["H", 0.6667, 0.1667, 0.2572], ["H", 0.8333, 0.5, 0.2572], ["H", 0.0, 0.8333, 0.2572], ["H", 0.0, 0.3333, 0.2572], ["O", 0.7224, 0.7286, 0.9152], ["B", 0.831, 0.3762, 0.6489], ["O", 0.1368, 0.6621, 0.9214], ["O", 0.4995, 0.8456, 0.7257], ["O", 0.4736, 0.0998, 0.6823], ["O", 0.1569, 0.7968, 0.9638], ["Mg", 0.6649, 0.2527, 0.8236], ["B", 0.3363, 0.3306, 0.9531], ["B", 0.51, 0.2006, 0.7521], ["O", 0.4826, 0.6786, 0.6852], ["B", 0.0921, 0.5693, 0.6948], ["B", 0.9879, 0.1, 0.8859], ["Mg", 0.9178, 0.8533, 0.9327], ["O", 0.697, 0.3455, 0.6359], ["O", 0.8801, 0.2773, 0.7362], ["B", 0.7599, 0.4459, 0.786], ["B", 0.5048, 0.7537, 0.9503], ["Mg", 0.2817, 0.2564, 0.7785], ["O", 0.7775, 0.5505, 0.7672], ["Mg", 0.6386, 0.6662, 0.6626], ["B", 0.1881, 0.4278, 0.8208], ["B", 0.7395, 0.9948, 0.6501], ["B", 0.0168, 0.1776, 0.8321], ["O", 0.7273, 0.9976, 0.6785], ["O", 0.3163, 0.865, 0.672], ["Mg", 0.6331, 0.2871, 0.6898], ["B", 0.3948, 0.6978, 0.8699], ["O", 0.4989, 0.5243, 0.6353], ["O", 0.2848, 0.7959, 0.7955], ["O", 0.9584, 0.7578, 0.7226], ["O", 0.6348, 0.8117, 0.9655], ["O", 0.0133, 0.0109, 0.9027], ["O", 0.677, 0.3482, 0.9653], ["O", 0.9916, 0.2176, 0.8978], ["Mg", 0.6587, 0.5587, 0.9396], ["O", 0.0344, 0.161, 0.7037], ["O", 0.199, 0.8221, 0.732], ["B", 0.3699, 0.2897, 0.6969], ["O", 0.3115, 0.184, 0.6349], ["B", 0.4257, 0.1761, 0.8528], ["O", 0.8018, 0.1514, 0.9643], ["O", 0.4455, 0.118, 0.8275], ["O", 0.0449, 0.7598, 0.8893], ["O", 0.9666, 0.0757, 0.8547], ["B", 0.6471, 0.7913, 0.9053], ["B", 0.387, 0.5797, 0.7541], ["O", 0.665, 0.1886, 0.9278], ["Mg", 0.093, 0.1854, 0.9325], ["B", 0.0626, 0.7213, 0.7262], ["O", 0.5103, 0.3655, 0.7023], ["Mg", 0.4362, 0.2858, 0.898], ["O", 0.9736, 0.5086, 0.8834], ["B", 0.4993, 0.7711, 0.7046], ["O", 0.7384, 0.1896, 0.8539], ["O", 0.0275, 0.5328, 0.9644], ["Mg", 0.6139, 0.9883, 0.8598], ["O", 0.3013, 0.6539, 0.6346], ["O", 0.9909, 0.9698, 0.6329], ["O", 0.3722, 0.6909, 0.9645], ["O", 0.627, 0.6702, 0.8206], ["O", 0.0304, 0.5766, 0.7215], ["Mg", 0.3603, 0.8393, 0.7551], ["B", 0.4323, 0.9952, 0.6623], ["O", 0.4936, 0.0087, 0.6353], ["O", 0.4808, 0.298, 0.7639], ["O", 0.5169, 0.7612, 0.9206], ["O", 0.878, 0.7328, 0.8504], ["O", 0.7718, 0.321, 0.7789], ["B", 0.0413, 0.629, 0.8976], ["O", 0.1497, 0.8159, 0.6333], ["O", 0.4, 0.5849, 0.8654], ["O", 0.1919, 0.5583, 0.8169], ["B", 0.7733, 0.2856, 0.7494], ["Mg", 0.3027, 0.5216, 0.6633], ["O", 0.1659, 0.0455, 0.7892], ["Mg", 0.869, 0.1821, 0.6966], ["O", 0.1407, 0.862, 0.8446], ["B", 0.267, 0.2721, 0.6472], ["O", 0.2876, 0.3947, 0.8105], ["B", 0.028, 0.0084, 0.7979], ["O", 0.2001, 0.3321, 0.9652], ["B", 0.6699, 0.1159, 0.9524], ["B", 0.6546, 0.3075, 0.936], ["O", 0.0685, 0.3241, 0.8377], ["B", 0.5711, 0.7605, 0.815], ["Mg", 0.465, 0.4854, 0.836], ["O", 0.186, 0.3247, 0.6335], ["O", 0.1513, 0.4846, 0.6935], ["Mg", 0.3162, 0.0086, 0.7134], ["O", 0.958, 0.4529, 0.6335], ["O", 0.6817, 0.857, 0.6351], ["O", 0.5394, 0.0191, 0.965], ["O", 0.7286, 0.6423, 0.6991], ["O", 0.1837, 0.2886, 0.7447], ["O", 0.273, 0.5904, 0.7535], ["O", 0.3094, 0.3319, 0.6743], ["B", 0.9287, 0.8406, 0.6477], ["O", 0.9359, 0.8428, 0.6771], ["O", 0.3916, 0.8166, 0.87], ["Mg", 0.2605, 0.8942, 0.8799], ["O", 0.6405, 0.8973, 0.8247], ["Mg", 0.918, 0.3174, 0.8729], ["O", 0.3127, 0.315, 0.9232], ["O", 0.3849, 0.0997, 0.8789], ["O", 0.4984, 0.5712, 0.751], ["O", 0.6865, 0.8772, 0.8815], ["Mg", 0.2596, 0.9541, 0.8101], ["B", 0.0128, 0.7819, 0.8591], ["O", 0.8249, 0.3322, 0.6766], ["O", 0.3415, 0.2041, 0.9652], ["Mg", 0.0959, 0.4141, 0.7361], ["Mg", 0.8071, 0.669, 0.8079], ["O", 0.0892, 0.6566, 0.6731], ["O", 0.2655, 0.1689, 0.7123], ["O", 0.8124, 0.1236, 0.6336], ["O", 0.4283, 0.0554, 0.7514], ["O", 0.0037, 0.0111, 0.9628], ["O", 0.8358, 0.6782, 0.9628], ["O", 0.4562, 0.318, 0.8549], ["O", 0.6235, 0.3858, 0.9176], ["O", 0.4366, 0.6959, 0.8014], ["Mg", 0.6227, 0.4997, 0.7372], ["B", 0.1085, 0.6633, 0.9503], ["Mg", 0.7987, 0.8648, 0.8445], ["B", 0.8699, 0.7413, 0.6997], ["O", 0.8383, 0.7051, 0.6342], ["B", 0.3024, 0.6857, 0.8048], ["B", 0.1458, 0.2004, 0.7207], ["O", 0.9118, 0.8796, 0.8019], ["O", 0.7363, 0.4558, 0.8148], ["B", 0.1922, 0.7685, 0.6573], ["O", 0.6476, 0.2597, 0.7344], ["O", 0.4755, 0.4723, 0.9641], ["O", 0.0186, 0.136, 0.8046]]}, "definitions": "The barrier for holes is the channel's valence edge less the insulator's, and that for electrons is the insulator's conduction edge less the channel's. By our own rule, the glass's valence edge passes over one filled level for every 20 anions, which in oxides usually puts it 0.2 to 0.7 eV under the highest, and with nitrogen can put it further. Its conduction edge passes over up to as many empty levels that are spread over fewer than ten atoms.", "run_times": ["r²SCAN and HSE06 on the channel's crystal (8 atoms): 8 s on 16 vCPUs (Intel Xeon).", "melt, quench and vibrations of the glass with PET-MAD, 6 runs (131 atoms): 1,390 to 1,945 s each on 4 vCPUs (Intel Xeon).", "r²SCAN relaxation of the glass in the DFT code, 6 runs (131 atoms): 235 to 825 s each on 16 vCPUs (AMD EPYC).", "levels of the glass in the DFT code, once with HSE06 and twice with dielectric-dependent PBE0, 6 runs (131 atoms): 247 to 643 s each on 16 vCPUs (AMD EPYC, Intel Xeon).", "melt and quench of the insulator on the channel with PET-MAD, 10 runs (302 atoms): 1,370 to 2,985 s each on 16 vCPUs (AMD EPYC, Intel Xeon).", "r²SCAN relaxation of the stack in the DFT code, 10 runs (398 atoms): 210 to 527 s each on 16 vCPUs (AMD EPYC, Intel Xeon)."]}